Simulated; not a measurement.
{"formula": "RbK(NO3)2", "space_group": "C2/c", "property": "orbital make-up of the electronic states", "method": {"name": "r²SCAN, with Löwdin's projections of the states", "program": "our DFT code", "known_error": "In our tests on 61 crystals, our DFT code and VASP agreed within 0.05 eV on a centre and 1 point on a share nine times in ten, but another choice of orbitals often changes a share by 10 to 60% of itself, and typically moves a centre by 0.1 eV, or by 0.3 for an early metal's d and 0.7 for a metal's p."}, "notes": ["Our DFT code projects the states on free atoms' orbitals, made orthogonal by Löwdin's method, and our own script averages over energy, so counts and shares are approximate.", "A shell's centre is the mean energy of the middle 80% of its filled states, over all its element's atoms, and its marks are the means around their 10% and 90% points. Its count includes its share of the bonds, so a formally empty shell has one too.", "What a shell has below the lowest energy that is counted, as in the 2s bands of N, O and F, is left out, so its count can be short.", "Energies are from the valence-band top, and states are counted down to −12 eV, or −17 for Rb 4p and K 3p. A shell may have gaps between its marks, so its centre is a mean and needn't be a level. Weight in a distant band can pull a mark far out, and the centre too.", "The shares of the highest filled and the lowest empty state are means over any states that are degenerate with them. Those within 0.3 eV can differ, since a flatter band nearby can outweigh that state.", "The rest of the states lies in shells that aren't named, such as most elements' outer s, or in no orbital, as between the atoms. Most metals' empty p shells aren't projected on, so their neighbours' counts and shares take in part of that weight.", "These states are calculated without spin–orbit coupling, which would split Rb 4p.", "The remaining notes are on the crystal's structure and ground state.", "The gap in r²SCAN is typically 20 to 30% too narrow, by our tests."], "structure": {"cell": {"a": 9.031, "b": 10.976, "c": 7.353, "beta": 110}, "sites": [["Rb", "4e", 0, 0.141, 0.25], ["K", "4e", 0, 0.6033, 0.25], ["N", "8f", 0.2432, 0.3778, 0.2816], ["O", "8f", 0.1162, 0.3787, 0.1414], ["O", "8f", 0.182, 0.2196, 0.6671], ["O", "8f", 0.2062, 0.0255, 0.6271]], "relaxed_in": "r²SCAN", "starting_structure": "a calculated one from the Alexandria database"}, "values": {"filled_shells": {"Rb 4p": {"electrons_per_atom": 6.0, "centre_eV": -8.63, "lower_mark_eV": -9.0, "upper_mark_eV": -7.9}, "K 3p": {"electrons_per_atom": 6.0, "centre_eV": -11.4, "lower_mark_eV": -11.5, "upper_mark_eV": -10.9}, "N 2p": {"electrons_per_atom": 1.8, "centre_eV": -7.66, "lower_mark_eV": -8.2, "upper_mark_eV": -7.2}, "O 2p": {"electrons_per_atom": 4.5, "centre_eV": -3.02, "lower_mark_eV": -8.1, "upper_mark_eV": -0.4}}, "shares_within_0.3_eV_of_the_valence_band_top_percent": {"O 2p": 99, "the rest": 1}, "shares_within_0.3_eV_of_the_conduction_band_bottom_percent": {"O 2p": 53, "N 2p": 37, "the rest": 10}, "shares_of_the_highest_filled_state_percent": {"O 2p": 100}, "shares_of_the_lowest_empty_state_percent": {"O 2p": 49, "N 2p": 36, "the rest": 14}}, "ground_state": {"method": "r²SCAN", "program": "our DFT code", "energy_above_hull_meV_per_atom": 8, "magnetic_order": "none"}, "notes_on_the_results": {"notes": ["The highest energy at which Rb 4p holds most of the states is −8.39 eV, and the next band begins 0.30 eV above that. The highest energy at which K 3p holds most of the states is −11.29 eV, and the next band begins 1.25 eV above that."]}, "run_times": {"this_property": ["Our DFT code, r²SCAN single point with density of states (20 atoms, 4×4×4 k-mesh, 648-point k-mesh for the density of states): 44 s on 16 vCPUs (Intel Xeon)."]}}